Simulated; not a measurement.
{"formula": "C17H14ClN3O4", "space_group": "C2/c", "property": "electric field gradients and quadrupole couplings", "method": {"name": "r²SCAN+rVV10", "program": "dft", "known_error": "In our tests on 74 crystals, 83 quadrupole couplings of various elements lay typically 10% from the measured ones, and within 25% four times in five, though small ones can be far off."}, "notes": ["The gradients are for atoms at rest. Vzz is the tensor's principal value of largest size. A coupling is the size of eQVzz/h, for the isotope's tabulated quadrupole moment Q (Stone, IAEA, INDC(NDS)-0833, 2021). A site's number counts its element's sites in the structure's order.", "Our tests had no ²H, and no ¹⁴N in a molecule. Where water or a CH₃, NH₃ or NH₄ group turns, a measured coupling is an average, and can be far smaller.", "The remaining notes are on the crystal's structure and ground state.", "In a crystal of molecules, the gap in r²SCAN+rVV10 was typically 35 to 45% narrower than by G₀W₀ in our tests."], "caution": "Some of these results are doubtful; see the notes after them.", "structure": {"cell": {"a": 10.269, "b": 22.914, "c": 6.469, "beta": 99.25}, "sites": [["C", "4e", 0, 0.2439, 0.25], ["C", "8f", 0.0669, 0.1486, 0.7702], ["C", "8f", 0.0712, 0.0407, 0.7722], ["C", "8f", 0.1157, 0.1532, 0.2774], ["C", "8f", 0.1184, 0.2133, 0.2781], ["C", "8f", 0.1385, 0.095, 0.7923], ["C", "8f", 0.1589, 0.4585, 0.1393], ["C", "8f", 0.223, 0.4058, 0.1631], ["C", "8f", 0.2341, 0.49, 0.6638], ["H", "4e", 0, 0.0795, 0.25], ["H", "4e", 0, 0.2911, 0.25], ["H", "8f", 0.0524, 0.4605, 0.1009], ["H", "8f", 0.121, 0.1894, 0.7888], ["H", "8f", 0.2038, 0.1267, 0.2971], ["H", "8f", 0.2128, 0.2352, 0.2957], ["H", "8f", 0.1688, 0.3651, 0.1445], ["H", "8f", 0.1837, 0.4482, 0.6469], ["O", "8f", 0.0574, 0.3643, 0.6042], ["O", "8f", 0.1021, 0.2915, 0.8658], ["N", "4e", 0, 0.1249, 0.25], ["N", "8f", 0.1355, 0.011, 0.2932], ["Cl", "4e", 0, 0.6721, 0.25]], "relaxed_in": "r²SCAN+rVV10", "starting_structure": "a measured one from the Crystallography Open Database"}, "values": {"sites": {"C1": {"Vzz_1e21_V_per_m2": 4.54, "asymmetry": 0.04}, "C2": {"Vzz_1e21_V_per_m2": 2.93, "asymmetry": 0.38}, "C3": {"Vzz_1e21_V_per_m2": 2.38, "asymmetry": 0.7}, "C4": {"Vzz_1e21_V_per_m2": -3.41, "asymmetry": 0.84}, "C5": {"Vzz_1e21_V_per_m2": 3.15, "asymmetry": 0.16}, "C6": {"Vzz_1e21_V_per_m2": 2.9, "asymmetry": 0.11}, "C7": {"Vzz_1e21_V_per_m2": 2.99, "asymmetry": 0.17}, "C8": {"Vzz_1e21_V_per_m2": 3.8, "asymmetry": 0.16}, "C9": {"Vzz_1e21_V_per_m2": 3.28, "asymmetry": 0.53}, "H1": {"Vzz_1e21_V_per_m2": 2.49, "asymmetry": 0.06, "isotope": "2H", "quadrupole_coupling_size_MHz": 0.172, "highest_NQR_line_MHz": 0.132}, "H2": {"Vzz_1e21_V_per_m2": 2.83, "asymmetry": 0.05, "isotope": "2H", "quadrupole_coupling_size_MHz": 0.195, "highest_NQR_line_MHz": 0.149}, "H3": {"Vzz_1e21_V_per_m2": 2.9, "asymmetry": 0.05, "isotope": "2H", "quadrupole_coupling_size_MHz": 0.2, "highest_NQR_line_MHz": 0.153}, "H4": {"Vzz_1e21_V_per_m2": 2.82, "asymmetry": 0.06, "isotope": "2H", "quadrupole_coupling_size_MHz": 0.195, "highest_NQR_line_MHz": 0.149}, "H5": {"Vzz_1e21_V_per_m2": 2.83, "asymmetry": 0.06, "isotope": "2H", "quadrupole_coupling_size_MHz": 0.195, "highest_NQR_line_MHz": 0.149}, "H6": {"Vzz_1e21_V_per_m2": 2.87, "asymmetry": 0.06, "isotope": "2H", "quadrupole_coupling_size_MHz": 0.198, "highest_NQR_line_MHz": 0.152}, "H7": {"Vzz_1e21_V_per_m2": 2.83, "asymmetry": 0.05, "isotope": "2H", "quadrupole_coupling_size_MHz": 0.195, "highest_NQR_line_MHz": 0.149}, "H8": {"Vzz_1e21_V_per_m2": 2.71, "asymmetry": 0.09, "isotope": "2H", "quadrupole_coupling_size_MHz": 0.187, "highest_NQR_line_MHz": 0.145}, "O1": {"Vzz_1e21_V_per_m2": 19.7, "asymmetry": 0.01, "isotope": "17O", "quadrupole_coupling_size_MHz": 12.2, "highest_NQR_line_MHz": 3.66}, "O2": {"Vzz_1e21_V_per_m2": 19.6, "asymmetry": 0.02, "isotope": "17O", "quadrupole_coupling_size_MHz": 12.1, "highest_NQR_line_MHz": 3.63}, "N1": {"Vzz_1e21_V_per_m2": 2.02, "asymmetry": 0.39, "isotope": "14N", "quadrupole_coupling_size_MHz": 0.998, "highest_NQR_line_MHz": 0.846}, "N2": {"Vzz_1e21_V_per_m2": -9.14, "asymmetry": 0.22, "isotope": "14N", "quadrupole_coupling_size_MHz": 4.52, "highest_NQR_line_MHz": 3.63}, "Cl": {"Vzz_1e21_V_per_m2": -0.157, "asymmetry": 0.81, "Vzz_axis": "at 36° to its shortest bond (to O)", "isotope": "35Cl", "quadrupole_coupling_size_MHz": 0.31, "highest_NQR_line_MHz": 0.171}}}, "ground_state": {"method": "r²SCAN+rVV10", "program": "dft", "energy_above_hull_meV_per_atom": 438, "magnetic_order": "none"}, "notes_on_the_results": {"notes": ["By Löwdin's projections, Cl's p orbital along the axis of Vzz holds 1.01 electrons, and the two across it 1.01 each on average. These counts move charge from anions to cations, so they compare only between sites with like neighbours, and to about 0.03 electron. In our tests an imbalance of under 0.2 electron followed the gradient poorly.", "Where the asymmetry is near 1, Vzz's sign and axis say little.", "The remaining notes are on the crystal's structure and ground state.", "Its volume ends 8% smaller than in the measured structure from which it began. The calculation leaves out thermal and zero-point expansion."]}, "run_times": {"this_property": ["r²SCAN+rVV10 single point with electric field gradients (78 atoms, 60 k-points): 34 s on 16 vCPUs (Intel Xeon).", "r²SCAN+rVV10 single point (78 atoms, 60 k-points): 85 s on 16 vCPUs (Intel Xeon).", "Together these used 32 vCPU-minutes."]}}